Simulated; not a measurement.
{"formula": "TaCrMn", "space_group": "Imma", "property": "magnetic ordering temperature, exchange couplings and magnons", "method": {"name": "r²SCAN linear response, with a classical Monte Carlo", "program": "The DFT code and UppASD 6.0.2"}, "notes": ["The spins are turned slightly, with all the electrons free to relax, and the energy is mapped on E = −Σ J e·e over pairs of unit vectors, so a positive J favours parallel spins.", "The response is on a k-mesh of 500 points, with 132 empty bands and a smearing of 0.1 eV.", "The model leaves out anisotropy, which can hold a collinear order against a small gain.", "The Curie–Weiss temperature is much rougher than an ordering temperature, and can have the wrong sign where couplings compete.", "A coupling's neighbours are the number of such pairs that an atom of its first site has, on average.", "The values leave out spin–orbit coupling.", "The remaining notes are on the crystal's structure and ground state.", "r²SCAN puts the magnetic metals Cr, Fe and Co too low in energy beside many of their compounds, so one that has been made can seem unstable, most of all where that element is among its competing phases.", "r²SCAN can give a metal moments that are too large, or that the real one lacks, and can choose the wrong order."], "caution": "Some of these results are doubtful; see the notes after them.", "values": {"neel_temperature_K": null, "mean_field_temperature_K": null, "curie_weiss_temperature_K": 404, "model_keeps_the_order": false, "magnon_bandwidth_meV": null, "mean_spins_within_spheres_μB": {"Cr": 1.01, "Mn": 2.16}, "chief_couplings": [{"pair": "Cr–Mn", "distance_Å": 2.44, "neighbours": 4, "spins": "opposed", "J_meV": -17.3}, {"pair": "Cr–Mn", "distance_Å": 4.18, "neighbours": 4, "spins": "parallel", "J_meV": 7.0}, {"pair": "Mn–Mn", "distance_Å": 2.49, "neighbours": 2, "spins": "parallel", "J_meV": 47.3}, {"pair": "Mn–Mn", "distance_Å": 4.19, "neighbours": 2, "spins": "opposed", "J_meV": 11.1}, {"pair": "Mn–Mn", "distance_Å": 4.19, "neighbours": 2, "spins": "parallel", "J_meV": 6.7}, {"pair": "Mn–Mn", "distance_Å": 4.87, "neighbours": 4, "spins": "half opposed", "J_meV": -14.9}, {"pair": "Mn–Mn", "distance_Å": 4.87, "neighbours": 2, "spins": "opposed", "J_meV": 12.6}, {"pair": "Mn–Mn", "distance_Å": 4.87, "neighbours": 2, "spins": "parallel", "J_meV": -0.2}, {"pair": "Mn–Mn", "distance_Å": 4.98, "neighbours": 2, "spins": "parallel", "J_meV": 11.0}, {"pair": "Cr–Cr", "distance_Å": 4.81, "neighbours": 2, "spins": "opposed", "J_meV": 18.0}]}, "structure": {"cell": {"a": 4.811, "b": 4.978, "c": 6.856}, "sites": [["Ta", "4e", 0, 0.25, 0.6246], ["Cr", "4c", 0.25, 0.25, 0.25], ["Mn", "4a", 0, 0, 0]], "relaxed_in": "r²SCAN", "starting_structure": "a calculated one from the Alexandria database"}, "ground_state": {"method": "r²SCAN", "program": "dft", "energy_above_hull_meV_per_atom": 90, "magnetic_order": "antiferromagnetic"}, "notes_on_the_results": {"notes": ["With all its spins parallel, the crystal lies 7.5 meV per spin above this order in r²SCAN, which is far less than in the model. So its spins don't follow the model, and none of these values can be relied on.", "In this calculation it is a metal.", "All of one atom's couplings add up to: Cr +83.9, Mn +140 meV. In such a sum each counts as positive where it favours this order. The model fades them out between 7 and 14 Å, and each sum is of the faded ones, though the chief couplings are given whole. Pairs that the crystal's symmetry relates have different couplings in this order, which no Heisenberg model on a rigid lattice would give. The couplings are therefore averaged, and then add up to: Cr +83.9, Mn +194 meV. In the model, parallel spins lie 44 meV per spin above this order, with the structure held.", "In the model this order is stable against every small turn, so no spiral, canting or other order lies lower. That is for the averaged couplings. With those that were calculated, a small turn lowers this order's energy markedly, so a canted state or another order may lie lower.", "In a classical Monte Carlo (UppASD) it orders at 445 K, against 651 K in mean field. Pairs with the small moments of Cr carry 39% of the couplings. Such moments change their size as they turn, which the model leaves out, so the temperatures are rough. Couplings that oppose this order cancel 37% of those that favour it. The Monte Carlo's figure is sensitive to errors in that share.", "Magnons, by UppASD's linear spin-wave theory without anisotropy: their band is 285 meV wide, and long waves travel at 31 km/s in the fastest direction and 22 in the slowest. The higher magnons would be broadened by the electrons' spin flips.", "Since the couplings that were calculated leave this order far from stable, neither its ordering temperatures nor its magnons count as values.", "The remaining notes are on the crystal's structure and ground state.", "In its magnetic order, a distortion strains the crystal by up to 0.2%, which is averaged out in the structure that is given."]}, "run_times": {"this_property": ["r²SCAN single point (12 atoms, 96 k-points, spin-polarised, light settings): 15 s on 4 vCPUs (AMD EPYC).", "r²SCAN single point with exchange couplings (12 atoms, 500 k-points, spin-polarised): 92 min on 16 vCPUs (AMD EPYC).", "UppASD, classical Heisenberg Monte Carlo temperature scan with the model's ground state and spin waves (6 spins and 1,288 couplings per cell, supercells of some thousands of spins): 40 s on 16 vCPUs (AMD EPYC).", "Together these used 25 vCPU-hours."]}}